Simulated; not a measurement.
{"formula": "HfCo7", "space_group": "P4/mmm", "property": "optical response and colour of a metal", "method": {"name": "r²SCAN", "program": "dft", "known_error": "In our tests on 21 metals, its reflectance near 633 nm missed the measured one by 4 percentage points in the median, but by 19 to 28 in copper, TiN and AuAl₂, and in an earlier test by 38 in VN."}, "notes": ["The spectrum is that of independent particles, without local fields or spin–orbit coupling. The free electrons' damping isn't calculated, but taken as 0.1 eV. The transitions between bands are smeared by 0.1 eV, and their lifetimes, which would smooth peaks and dips, are left out.", "A reflectance is a flat surface's at normal incidence, and the colour is that of its mirror reflection in daylight. They and ε are means over polarisations. The film is free-standing and has that mean ε, and the sunlight is AM1.5G. The sphere is far smaller than the wavelength, and a value for a range is a mean over photon energy.", "These are the figures of the magnetic order that is given, and can change much with that order. The plasma energy and colour can be far off if the moments are false.", "The lowest plasmon is taken as the first energy at which ε₁ rises through zero with an ε₂ under 2, or under 5 if that zero is sharp. The strongest peak of energy loss can lie far higher. Over 8 eV ε₁ often grazes zero, so the plasmon can be many eV wide, and another zero could have counted. Its energy hasn't been tested against measurement.", "The remaining notes are on the crystal's structure and ground state.", "r²SCAN puts the magnetic metals Cr, Fe and Co too low in energy beside many of their compounds, so one that has been made can seem unstable, most of all where that element is among its competing phases.", "r²SCAN can give a metal moments that are too large, or that the real one lacks, and can choose the wrong order."], "values": {"unscreened_plasma_energy_of_free_electrons_eV": 3.76, "least_unscreened_plasma_energy_over_polarisations_eV": 3.34, "polarisation_of_plasmon_and_onset": "along c", "lowest_plasmon_eV": 11.28, "interband_onset_eV": null, "reflectance_percent": {"450 nm": 59, "550 nm": 62, "633 nm": 62, "650 nm": 62}, "permittivity_at_633_nm": {"ε1": -4.1, "ε2": 30}, "interband_ε2": {"0.5 eV": 63, "0.75 eV": 65, "1 eV": 65, "1.25 eV": 46, "1.5 eV": 32, "2 eV": 29, "3 eV": 17, "5 eV": 7.1}, "plasmonic_quality_−ε1/ε2_at_633_nm": 0.14, "colour_CIELAB": {"L*": 82, "a*": -1, "b*": 2, "C*": 2}, "sunlight_absorbed_by_an_opaque_piece_percent": 36, "daylight_through_a_10_nm_film_percent": 16, "width_of_hyperbolic_range_eV": 0.0, "absorption_of_a_small_sphere_in_water_um2_per_um3": {"400 to 700 nm": 12, "700 to 1350 nm": 3.7}, "mean_interband_ε2_from_800_to_2500_nm": 55}, "structure": {"cell": {"a": 5.158, "c": 3.57}, "sites": [["Hf", "1a", 0, 0, 0], ["Co", "1c", 0.5, 0.5, 0], ["Co", "2f", 0, 0.5, 0], ["Co", "4k", 0.2664, 0.2664, 0.5]], "relaxed_in": "r²SCAN", "starting_structure": "a calculated one from the Alexandria database"}, "ground_state": {"method": "r²SCAN", "program": "dft", "energy_above_hull_meV_per_atom": 126, "magnetic_order": "ferromagnetic"}, "notes_on_the_results": {"notes": ["The free electrons' plasma energy is 3.76 eV (3.3 across c and 4.5 along c). The plasmon is given for light polarised along c, where the crystal conducts best. That polarisation's ε₁ first rises through zero at 0.64 eV, but with an ε₂ of 56 that is too damped to count as a plasmon. The lowest zero that is sharp, or has little loss, is the plasmon at 11.28 eV.", "For light polarised along c, the ε₂ of the transitions between bands is already over 1 at 0.3 eV, the lowest energy that is looked at, so no onset is given. A clear window, in which it stays under 1 just above the plasmon, is looked for only where the plasmon lies under 5 eV.", "At 633 nm, depending on the polarisation, it reflects 60% across c and 67% along c, a contrast of 7 points.", "The absorption of a small sphere of it in water has no strong, clear peak between 0.5 and 5 eV, but rises to 75 μm² per μm³ by 5 eV. The sphere's plasmon needs ε₁ near −3.5 and a small ε₂.", "From 1.59 eV to 1.86 eV, ε₁ is negative for one polarisation and positive for another, and that is the widest of several such stretches. But to count as hyperbolic it has to be larger in size than ε₂ in both, and no such range is 0.05 eV wide. Within that stretch it comes nearest at 1.82 eV, where ε is −2.7 + 30i across c and 3.7 + 38i along c."]}, "run_times": {"this_property": ["r²SCAN single point with independent-particle optics (8 atoms, 882 k-points, 441-point k-mesh for the optics, 150 bands, k·p interpolation between the k-points, spin-polarised): 4.3 min on 4 vCPUs (Intel Xeon)."]}}